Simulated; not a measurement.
{"formula": "Y2ScIr2", "space_group": "P4/mbm", "property": "Mössbauer parameters", "of": {"nucleus": "193Ir"}, "method": {"name": "r²SCAN", "program": "dft", "known_error": "These runs use's own PAW data, which differ from the ground state's."}, "notes": ["Spin–orbit coupling is left out, which can move the gradients at and beside Ir. In our tests it moved some heavy elements' by next to nothing, and Bi's in Bi₂Se₃ by over half."], "structure": {"cell": {"a": 7.197, "c": 4.18}, "sites": [["Y", "4g", 0.1725, 0.6725, 0], ["Sc", "2b", 0, 0, 0.5], ["Ir", "4h", 0.3671, 0.8671, 0.5]], "relaxed_in": "r²SCAN", "starting_structure": "a calculated one from the Open Quantum Materials Database"}, "values": {"sites": {"Ir": {"isomer_shift_mm_per_s": 2.3, "quadrupole_splitting_mm_per_s": -2.53, "Vzz_1e21_V_per_m2": -16.3, "asymmetry": 0.19, "Vzz_axis": "at right angles to c (towards a neighbouring Ir)"}}}, "ground_state": {"method": "r²SCAN", "program": "dft", "energy_above_hull_meV_per_atom": 97, "magnetic_order": "none"}, "notes_on_the_results": {"notes": ["The parameters are for atoms at rest. Velocities are for the γ ray of 73 keV. The splitting has the sign of eQVzz, for the ground level's tabulated quadrupole moment Q of +751 mb (Stone, IAEA, INDC(NDS)-0833, 2021).", "By Löwdin's projections in the DFT code, Ir's d orbitals hold 8.23 electrons, and dxy + dx²−y² − (dxz + dyz)/2 − dz² is +0.05, with z along the axis of Vzz. These counts move charge from anions to cations, so they compare only between sites with like neighbours, and to about 0.03 electron. A positive imbalance makes Vzz more positive, but uneven p orbitals, which aren't counted, often outweigh it.", "The isomer shift is against Ir metal, from the density at the nucleus by a straight line that is fitted to the measured shifts of 7 sites. So few sites make the known error itself unsure, and five of them are complex ions, which we calculated in salts of our own choice."]}, "run_times": {"this_property": ["r²SCAN single point with electric field gradients (10 atoms, 1,792 k-points): 42 s on 4 vCPUs (Intel Xeon).", "r²SCAN single point with electric field gradients on a coarser k-mesh as a check (10 atoms, 882 k-points): 64 s on 4 vCPUs (Intel Xeon).", "r²SCAN single point (10 atoms, 400 k-points): 26 s on 4 vCPUs (Intel Xeon).", "Together these used 8.8 vCPU-minutes."]}}